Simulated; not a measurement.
{"formula": "C2H6OS", "space_group": "P2_1/c", "property": "spin–orbit splittings at the band edges", "method": {"name": "r²SCAN with spin–orbit coupling", "program": "dft", "known_error": "In our tests on 11 semiconductors with no atom heavier than tellurium, r²SCAN's split-off energies were typically 5% under the measured ones (in Carrier and Wei, arXiv:cond-mat/0403409), while its gaps are usually too narrow, and its spin splittings have had only one test against measurement (Sakano et al., arXiv:1205.3005)."}, "notes": ["The bands, and so the gap, were made self-consistent with spin–orbit coupling, with no atom moved.", "The crystal has an inversion, which with time reversal keeps every level twofold, so no band's spins are split.", "The remaining notes are on the crystal's structure and ground state.", "In a crystal of molecules, the gap in r²SCAN+rVV10 was typically 35 to 45% narrower than by G₀W₀ in our tests."], "structure": {"cell": {"a": 5.199, "b": 6.662, "c": 10.977, "beta": 94.75}, "sites": [["C", "4e", 0.1812, 0.069, 0.3728], ["C", "4e", 0.2082, 0.669, 0.4088], ["H", "4e", 0.0026, 0.17, 0.0993], ["H", "4e", 0.0281, 0.5505, 0.1347], ["H", "4e", 0.2354, 0.1972, 0.3187], ["H", "4e", 0.2591, 0.0811, 0.4681], ["H", "4e", 0.2807, 0.5244, 0.3804], ["H", "4e", 0.2841, 0.707, 0.5017], ["O", "4e", 0.394, 0.1305, 0.6684], ["S", "4e", 0.3168, 0.6464, 0.8051]], "relaxed_in": "r²SCAN+rVV10", "starting_structure": "a measured one, of the deuterated compound, from the Crystallography Open Database"}, "values": {"r²SCAN_gap_without_the_coupling_eV": 4.6, "r²SCAN_gap_with_the_coupling_eV": 4.6, "valence_top_at": "Γ", "conduction_bottom_at": "Γ", "valence_spin_splitting_meV": 0, "valence_spin_splitting_coefficient_α_eV_Å": 0, "conduction_spin_splitting_meV": 0, "conduction_spin_splitting_coefficient_α_eV_Å": 0}, "ground_state": {"method": "r²SCAN+rVV10", "program": "dft", "energy_above_hull_meV_per_atom": 153, "magnetic_order": "none"}, "notes_on_the_results": {"notes": ["Without the coupling, neither edge is a threefold level that lies clear of the other bands, so no split-off energy is given."]}, "run_times": {"this_property": ["r²SCAN single point (40 atoms, 30 k-points): 12 s on 4 vCPUs (Intel Xeon).", "r²SCAN single point (40 atoms, 108 k-points): 9 s on 16 vCPUs (AMD EPYC).", "r²SCAN single point with band energies, 2 runs (40 atoms, 30 k-points): 7 s (bands at 5 k-points) and 11 s (bands at 81 k-points) on 16 vCPUs (AMD EPYC).", "r²SCAN+SOC single point with band energies (40 atoms, 30 k-points, with a search for the band edges over many further k-points): 14 s on 16 vCPUs (AMD EPYC).", "Together these used 12 vCPU-minutes."]}}